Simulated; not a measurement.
{"title": "Selective deposition: H₂ [hydrogen] on what Ru(EtCp)(dmpd) [(2,4-dimethylpentadienyl)(ethylcyclopentadienyl)ruthenium] leaves on wurtzite CoO(0001) with 5.7 bridging OH per nm² (a model of cobalt's native oxide)", "notation": "A star marks what is bound to the surface. EtCp is ethylcyclopentadienyl and dmpd is 2,4-dimethylpentadienyl. Where an atom is called the face's, it may be the fragment's.", "series": [{"series": "Selective deposition: H₂ [hydrogen] on what Ru(EtCp)(dmpd) [(2,4-dimethylpentadienyl)(ethylcyclopentadienyl)ruthenium] leaves on each surface", "what_changes": "the surface"}, {"series": "Selective deposition: H₂ [hydrogen] on what each precursor leaves on wurtzite CoO(0001) with 5.7 bridging OH per nm² (a model of cobalt's native oxide)", "what_changes": "the precursor"}, {"series": "Selective deposition: each co-reactant on what Ru(EtCp)(dmpd) [(2,4-dimethylpentadienyl)(ethylcyclopentadienyl)ruthenium] leaves on wurtzite CoO(0001) with 5.7 bridging OH per nm² (a model of cobalt's native oxide)", "what_changes": "the co-reactant"}], "method": {"slab": "The slab was cut from the bulk crystal, with 3 bilayers, an OH across each pair of top Co, and H on half of its back's O, so that every Co is Co(II) with four bonds. The whole slab was relaxed, and its lowest bilayer then held. An anneal with a learned potential moved half of the OH to other pairs, which r²SCAN+rVV10 found lower. Its moments are opposed, in the lowest collinear order that a search found, and its lattice is kept hexagonal. It carries the product of the fastest first reaction that was found, O–H* + Ru(EtCp)(dmpd) → O–Ru(EtCp)* + Hdmpd. For this record DFT relaxed all but the 40 held atoms of the slab's 136 (Co₄₈RuC₇H₂₄O₅₆), in a periodic cell of 12.74 by 12.74 Å at 120° (1.40 nm²) that is 27.5 Å high.", "dft": "Plane-wave PAW DFT in our DFT code, with a cutoff of 540 eV (around which the plane waves fade out), the Γ point alone, Gaussian smearing of 0.01 eV and a dipole correction. Each gas is one molecule in a box, at the same cutoff. Structures were converged on r²SCAN+rVV10's own forces, to 0.03 eV/Å unless a doubt says otherwise, by our optimiser, in which a learned potential only chooses the next point. Each energy is then a single point with a search for lower electronic states, magnetic ones included. That search keeps the slab's magnetic order. The values in HSE06-D3(BJ), optB88-vdW and rev-vdW-DF2 are such single points on r²SCAN+rVV10's structures, and not those methods' own minima or saddles. ωB97M-V was run only where r²SCAN+rVV10 gives the slab a gap of over 1.2 eV in all the states concerned.", "search_for_poses": "The bound state is the lowest unreacted one that the searches for reactions met, so only places near the reacting sites were tried.", "search_for_reactions": "The sorts of reaction were chosen by rule, from the molecule's groups and the face's sites. Each was searched with the potential PET-MAD (PET-MAD-S 1.6, learned from r²SCAN without spin), with D3(BJ) added, from many docked starts at a few sites of each kind, by climbing from half-made bonds and by driving them. A second search with a learned potential proposed further paths. DFT followed the likeliest paths of the likeliest sorts, going by their tops and by how firmly their products are held. A product is its own path's, and a lower one may lie at another site. A saddle has a negative curvature in DFT, and was followed down on both sides. No barrier was searched for between the gas, the bound state and a path's own start. A lower path, or another reaction altogether, may exist.", "warnings": "The optimiser's points go through the program's interface for dynamics, which can warn of a trajectory's energy whenever the search jumps to an unrelated structure. A real change of electronic state at a given structure shows against its single point, and is then listed as a doubt.", "states": "All of these are r²SCAN+rVV10's, unless a key names another method. An atom's number is its place in the cell, and a bonded neighbour is any atom within about 1.3 times the sum of the covalent radii, which at a saddle can be a mere contact. Energies count from the surface before the step, with any arriving gas far away. An imaginary wavenumber is from DFT's curvature along a direction that the optimiser's model gave, so its size is a lower limit. Atoms' moments are Hirshfeld's. A slab's gap and edges are those of the whole thin slab at its k-points, surface states and underside included, so they aren't the material's own. Where a molecule has no bound empty level, its LUMO is a state of its box. The dipole is the whole cell's, and is positive where its positive end is on top. Lists of vibrations hold the other atoms still, and so can give a smaller imaginary one. Positions are those of the molecule and the atoms that hold it, with the vacuum along +z."}, "known_errors": ["This method's transition states missed our check against measurements: r²SCAN+rVV10 put 18 of 19, mostly of small molecules on silicon and metals, lower against the gas than experiments do, and was off by 0.38 eV on average (76% of their mean size, or 3.7 decades in a rate at 250 °C), and rev-vdW-DF2 by 0.30 eV (59%). A second check judged r²SCAN+rVV10's mean errors by pass marks that we fixed beforehand. Its measurements are mostly of small molecules, and its desorptions mostly of weakly bound ones, near 200 K. The 55 free-energy barriers to desorption from metals were 22% off, mostly too high, which passes, but is no better than guessing one value for all (rev-vdW-DF2 was 30% off, mostly too low, and misses). Without Au and Ag r²SCAN+rVV10's error is 32%, which would miss. The 31 on bare oxides and graphite were 18% off, which passes (rev-vdW-DF2 was 29% off, and misses). The 20 prefactors of desorption were 1.5 decades off, mostly too high, which only just passes, but is no better than guessing one value for all. The 16 free-energy barriers to a first reaction on metals were 26% off, mostly too low, which misses (rev-vdW-DF2 was 26% off, mostly too low, and misses). The 14 free-energy barriers to a layer's decomposition on metals were 51% off, mostly too high, which misses, and is no better than guessing one value for all (rev-vdW-DF2 was 50% off, and misses). The worst was four times too high, in a perfect layer that left its fragments no free site, and 3 more layers gave no value. The 10 chances that a precursor reacts at a collision were 4.2 decades off, too high in 8, which misses, and is no better than guessing one value for all (rev-vdW-DF2 was 4.0 decades off, too high in 8, and misses). About half of those references are our estimates from the dose that saturates a face, whereas the calculation is for its best site. The 12 chances that H₂ or CH₄ reacts at a collision with a metal were 1.6 decades off, too high in 12, which passes (rev-vdW-DF2 was 1.0 decades off, too high in 10, and passes). The 43 full layers' densities were 27% off, which misses. On metals the outcome was right for 42 of 43 molecules that react on heating, and 18 of 27 that leave whole, which misses. Another 5 of its slowest cases hadn't ended. No rate was checked for a precursor of Mo, Ru or Hf, on a native oxide, or for any precursor on a layer.", "In r²SCAN+rVV10, 39 bound states moved by 0.02 eV on average (1% of the binding), and by 0.2 eV at most. The tops of 34 fastest reactions moved by 0.11 eV (11% of the barrier): four were lower by 0.1 to 0.5 eV, and three were higher, the worst by 0.8 and 1.2 eV. Once a slower reaction's top fell by 0.5 eV, which made it the fastest. Both searches share their potentials and their rules for sites, so they can miss the same path.", "Four cases with cobalt's spin, three of them on its oxide, were repeated in VASP as r²SCAN+rVV10 single points. Of their 14 energies, 12 agree within 0.03 eV (by 1% of their mean size, on average). The other two are 0.4 and 1.1 eV higher in VASP (32% and 24%), which kept another spin in the first, and probably another electronic state in the second. Two repeats on the metal didn't finish.", "Outside the rates, energies are electronic ones, extrapolated to no smearing, with no zero-point, thermal or entropy terms and no spin–orbit coupling. They hold for this slab and coverage, and the slab's size wasn't varied for this case.", "The face is one ideal slab, without steps, defects or impurities other than any that its description names, and it carries one such molecule in each cell.", "These are calculated steps on ideal slabs, and no forecast of whether or where a film grows, even where the methods agree. A rule that we built on such steps called 22 of 50 published cases of selective deposition rightly (44%), where always saying “no selectivity” gets 25.", "On the cobalt oxide, rev-vdW-DF2 and optB88-vdW nearly close the slab's gap (to 0.1 and 0.2 eV, against 0.9 in r²SCAN+rVV10 and 2.6 in HSE06-D3(BJ)), so their values there deserve less trust. For two layers' loss by heat they put the products 0.4 to 1.1 eV (18 to 36%) below r²SCAN+rVV10's, where HSE06-D3(BJ) put them 0.3 eV above."], "doubts": ["A real native oxide is disordered, has the metal beneath it, and is closer to Co(OH)₂ and rock-salt CoO, whose Co has six bonds. Wurtzite stands in for those because a rock-salt slab had several orbital states within about 0.1 eV, between which repeated runs differed. No Hubbard U is applied to Co.", "The fragment is taken as given. By r²SCAN+rVV10 at 250 °C and 10 Pa it forms at 10^-1.9 s⁻¹ for each site. That first reaction has doubts of its own.", "Some of these results are doubtful; see the notes after them."], "binding": {"value": {"quantity": "adsorption energy, which is negative where it binds. With its sign turned it's the barrier to desorption, if none lies in the way of adsorption", "eV": {"r²SCAN+rVV10": -0.12, "HSE06-D3(BJ)": -0.15, "optB88-vdW": -0.1, "rev-vdW-DF2": -0.07}, "agreement": "The slab's 4 methods with dispersion agree on the sign, and span 0.08 eV, or 67% of r²SCAN+rVV10's value."}, "held_by": "no bond or hydrogen bond, going by distances", "shortest_distances_Å": {"its H to the face's Co": 2.84}, "states": {"the surface alone": {"bonded_neighbours_Å": {"Co86": "O105 1.97, O66 1.98, O71 1.99, O70 2.00", "Co91": "O76 1.94, O71 1.95, O75 1.96, O116 2.00"}, "bader_charges_e": {"Co86": 1.28, "Co91": 1.27}, "moments_muB": {"cell": 0.0, "Co85": -2.59, "Co87": -2.56, "Co95": 2.55, "Co96": -2.55}, "gap_eV": {"r²SCAN+rVV10": 0.84, "HSE06-D3(BJ)": 2.49}, "band_edges_from_the_vacuum_eV": {"r²SCAN+rVV10": {"highest_filled": -3.78, "lowest_empty": -2.94}, "HSE06-D3(BJ)": {"highest_filled": -4.8, "lowest_empty": -2.3}}, "dipole_e_Å": -0.4}, "the free molecule": {"bonded_neighbours_Å": {"H137": "H138 0.74", "H138": "H137 0.74"}, "bader_charges_e": {"H137": 0.0, "H138": 0.0}, "homo_lumo_gap_eV": {"r²SCAN+rVV10": 10.91, "HSE06-D3(BJ)": 11.49}}, "the bound molecule": {"bonded_neighbours_Å": {"Co86": "O105 1.97, O66 1.98, O71 1.99, O70 2.00", "Co91": "O76 1.93, O71 1.95, O75 1.96, O116 2.00", "H137": "H138 0.75", "H138": "H137 0.75"}, "bader_charges_e": {"Co86": 1.28, "Co91": 1.27, "H137": -0.01, "H138": -0.01, "sum over the atoms from the gas": -0.01}, "moments_muB": {"cell": 0.0, "Co85": -2.59, "Co87": -2.56, "Co95": 2.55, "Co96": -2.55}, "gap_eV": {"r²SCAN+rVV10": 0.84, "HSE06-D3(BJ)": 2.51}, "dipole_e_Å": -0.4}}, "vibrations": {"method": "r²SCAN+rVV10, harmonic, with imaginary wavenumbers written as negative", "moving_atoms": "H2", "zero_point_energy_less_the_reactants_eV": 0.06, "wavenumbers_per_cm": [4300, 363, 324, 187, 130, 108]}, "positions_Å": "O66 -0.12 3.74 12.16; O70 3.41 3.62 12.25; O71 1.70 6.26 12.40; O75 4.88 6.21 12.03; O76 3.25 8.93 12.03; Co86 1.63 4.32 12.85; Co91 3.38 7.17 12.83; O105 1.62 2.73 14.02; O116 4.73 7.48 14.27; H137 3.31 5.34 15.36; H138 2.95 4.68 15.34"}, "reactions": [{"sort": "scission of its H–H bond across the fragment's bond to the face", "equation": "Ru(EtCp)* + H₂ → RuH(EtCp)* + H*, with that H on an atom that held the fragment", "reacting_bonds": {"where_the_path's_search_began": "with its hydrogen going to an O atom bonded to three Co and one Ru", "bonds_to_form": ["H138–O105", "Ru120–H137"], "bonds_to_break": ["H137–H138"], "bonds_free_to_break_or_stay": ["Ru120–O105"]}, "outcome": "Two saddles were found on the path.", "values": [{"quantity": "barrier, from the bound molecule to the highest saddle", "eV": {"r²SCAN+rVV10": 0.64, "HSE06-D3(BJ)": 0.5, "optB88-vdW": 0.87, "rev-vdW-DF2": 0.8}, "agreement": "The slab's 4 methods with dispersion span 0.37 eV, or 58% of r²SCAN+rVV10's value."}, {"quantity": "energy of the highest saddle, from the reactants apart", "eV": {"r²SCAN+rVV10": 0.52, "HSE06-D3(BJ)": 0.36, "optB88-vdW": 0.76, "rev-vdW-DF2": 0.74}, "agreement": "The slab's 4 methods with dispersion agree on the sign, and span 0.40 eV, or 77% of r²SCAN+rVV10's value."}, {"quantity": "reaction energy with all the products on the surface, from the reactants apart", "eV": {"r²SCAN+rVV10": -0.27, "HSE06-D3(BJ)": -0.46, "optB88-vdW": -0.04, "rev-vdW-DF2": -0.08}, "agreement": "The slab's 4 methods with dispersion agree on the sign, and span 0.42 eV, or 156% of r²SCAN+rVV10's value."}], "states": [{"state": "the path's start", "is": "a minimum", "energy_eV": -0.11, "lengths_Å": {"H138–O105": 3.08, "Ru120–H137": 4.29, "H137–H138": 0.75, "Ru120–O105": 2.01}, "bonded_neighbours_Å": {"O105": "Co86 1.97, Co85 2.05, Co81 2.12, Ru120 2.01", "Ru120": "O105 2.01, O110 2.12, C121 2.11, C127 2.13, C126 2.14, C125 2.15, C122 2.16", "H137": "H138 0.75", "H138": "H137 0.75"}, "bader_charges_e": {"O105": -1.16, "Ru120": 0.8, "H137": 0.0, "H138": -0.02, "sum over the atoms from the gas": -0.01}, "moments_muB": {"cell": 0.0, "Co85": -2.59, "Co87": -2.56, "Co93": 2.55, "Co94": -2.55}, "gap_eV": {"r²SCAN+rVV10": 0.84, "HSE06-D3(BJ)": 2.5}, "dipole_e_Å": -0.4}, {"state": "saddle 1", "is": "a saddle", "energy_eV": 0.18, "lengths_Å": {"H138–O105": 2.48, "Ru120–H137": 2.19, "H137–H138": 0.76, "Ru120–O105": 2.04}, "angles_deg": {"H137–H138–O105": 109, "Ru120–O105–H138": 55, "H138–H137–Ru120": 75, "O105–Ru120–H137": 84}, "imaginary_wavenumber_per_cm": 241, "bonded_neighbours_Å": {"O105": "Co86 1.96, Co85 2.01, Co81 2.10, Ru120 2.04", "Ru120": "O105 2.04, O110 2.19, C121 2.12, C126 2.12, C125 2.12, C127 2.13, C122 2.17", "H137": "H138 0.76", "H138": "H137 0.76"}, "bader_charges_e": {"O105": -1.19, "Ru120": 0.85, "H137": -0.01, "H138": 0.02, "sum over the atoms from the gas": 0.01}, "moments_muB": {"cell": 0.0, "Co85": -2.58, "Co87": -2.56, "Co88": 2.55, "Co95": 2.55}, "gap_eV": {"r²SCAN+rVV10": 0.9, "HSE06-D3(BJ)": 2.55}, "dipole_e_Å": -0.25}, {"state": "intermediate 1", "is": "a minimum", "energy_eV": 0.11, "lengths_Å": {"H138–O105": 2.4, "Ru120–H137": 1.77, "H137–H138": 0.86, "Ru120–O105": 2.11}, "other_bonds_since_the_reactants": "Ru120–H138 formed"}, {"state": "saddle 2", "is": "a saddle", "energy_eV": 0.52, "lengths_Å": {"H138–O105": 1.34, "Ru120–H137": 1.76, "H137–H138": 0.98, "Ru120–O105": 2.23}, "angles_deg": {"H137–H138–O105": 158, "Ru120–O105–H138": 54, "H138–H137–Ru120": 77, "O105–Ru120–H137": 68}, "imaginary_wavenumber_per_cm": 958, "bonded_neighbours_Å": {"O105": "Co86 1.98, Co85 2.06, Co81 2.14, Ru120 2.23", "Ru120": "H137 1.76, H138 1.81, C121 2.12, C122 2.14, C127 2.15, C125 2.17, C126 2.17, O110 2.18, O105 2.23", "H137": "H138 0.98, Ru120 1.76", "H138": "H137 0.98, Ru120 1.81"}, "bader_charges_e": {"O105": -1.19, "Ru120": 0.76, "H137": -0.26, "H138": 0.33, "sum over the atoms from the gas": 0.07}, "moments_muB": {"cell": 0.0, "Co85": -2.58, "Co87": -2.56, "Co93": 2.55, "Co95": 2.55}, "gap_eV": {"r²SCAN+rVV10": 0.92, "HSE06-D3(BJ)": 2.51}, "dipole_e_Å": -0.4}, {"state": "the path's end", "is": "a minimum", "energy_eV": -0.27, "lengths_Å": {"H138–O105": 0.96, "Ru120–H137": 1.63, "H137–H138": 2.34, "Ru120–O105": 2.17}, "bonded_neighbours_Å": {"O105": "H138 0.96, Co86 2.05, Co85 2.16, Ru120 2.17", "Ru120": "H137 1.63, C121 2.12, C122 2.13, C125 2.14, C127 2.15, C126 2.23, O105 2.17, O110 2.20, Co81 2.74", "H137": "Ru120 1.63", "H138": "O105 0.96"}, "bader_charges_e": {"O105": -1.22, "Ru120": 0.77, "H137": -0.27, "H138": 0.58, "sum over the atoms from the gas": 0.31}, "moments_muB": {"cell": 0.0, "Co85": -2.57, "Co88": 2.56, "Co87": -2.56, "Co94": -2.55}, "gap_eV": {"r²SCAN+rVV10": 0.94, "HSE06-D3(BJ)": 2.15}, "dipole_e_Å": -0.67, "other_bonds_since_the_reactants": "Co81–O105 parted"}], "vibrations_at_its_top": {"method": "r²SCAN+rVV10, harmonic, with imaginary wavenumbers written as negative", "moving_atoms": "H2O", "zero_point_energy_less_the_reactants_eV": 0.1, "wavenumbers_per_cm": [1873, 1774, 1039, 918, 552, 477, 349, 278, -951]}, "positions_Å": {"saddle 2": "Co81 0.04 1.95 13.00; Co85 3.11 1.79 12.93; Co86 1.66 4.37 12.80; O105 1.70 2.82 14.03; Ru120 1.02 1.34 15.55; H137 2.45 2.21 16.09; H138 2.23 2.66 15.25", "the path's end": "Co85 3.15 1.85 12.94; Co86 1.76 4.37 12.80; O105 2.18 3.14 14.37; Ru120 1.08 1.63 15.46; H137 2.43 1.63 16.37; H138 2.84 3.47 14.99"}}, {"sort": "transfer of its hydrogen to the fragment's EtCp", "equation": "Ru(EtCp)* + H₂ → RuH* + EtCpH", "reacting_bonds": {"where_the_path's_search_began": "at the grafted Ru, with the molecule's hydrogen going straight to the EtCp", "bonds_to_form": ["H138–C121", "Ru120–H137"], "bonds_to_break": ["H137–H138"], "bonds_free_to_break_or_stay": ["Ru120–C121", "Ru120–C122", "Ru120–C125", "Ru120–C126", "Ru120–C127"]}, "outcome": "Two saddles were found on the path. Another proposed path has a saddle 0.31 eV lower in r²SCAN+rVV10, but was passed over, as its product was poorer or its other stages higher or not found. The product has a lower form, which a learned potential found and DFT relaxed, and the way to it wasn't calculated.", "doubts": ["Some of these results are doubtful; see the notes after them."], "values": [{"quantity": "barrier, from the bound molecule to the highest saddle", "eV": {"r²SCAN+rVV10": 0.63, "HSE06-D3(BJ)": 0.69, "optB88-vdW": 0.73, "rev-vdW-DF2": 0.7}, "agreement": "The slab's 4 methods with dispersion span 0.10 eV, or 16% of r²SCAN+rVV10's value."}, {"quantity": "energy of the highest saddle, from the reactants apart", "eV": {"r²SCAN+rVV10": 0.51, "HSE06-D3(BJ)": 0.54, "optB88-vdW": 0.63, "rev-vdW-DF2": 0.63}, "agreement": "The slab's 4 methods with dispersion agree on the sign, and span 0.12 eV, or 24% of r²SCAN+rVV10's value."}, {"quantity": "largest rise to a saddle on the path itself, between the two states that give it in r²SCAN+rVV10", "definition": "The energy of saddle 2 less that of intermediate 1. It's the path's largest rise from a minimum to a later saddle.", "eV": {"r²SCAN+rVV10": 0.76, "HSE06-D3(BJ)": 0.66, "optB88-vdW": 0.61, "rev-vdW-DF2": 0.65}, "agreement": "The slab's 4 methods with dispersion span 0.15 eV, or 20% of r²SCAN+rVV10's value."}, {"quantity": "reaction energy with all the products on the surface, from the reactants apart", "eV": {"r²SCAN+rVV10": 0.47, "HSE06-D3(BJ)": 0.57, "optB88-vdW": 0.42, "rev-vdW-DF2": 0.4}, "agreement": "The slab's 4 methods with dispersion agree on the sign, and span 0.17 eV, or 36% of r²SCAN+rVV10's value."}, {"quantity": "reaction energy with the by-product in the gas, from the reactants apart", "eV": {"r²SCAN+rVV10": 2.29, "HSE06-D3(BJ)": 2.44, "optB88-vdW": 2.04, "rev-vdW-DF2": 1.93}, "agreement": "The slab's 4 methods with dispersion agree on the sign, and span 0.51 eV, or 22% of r²SCAN+rVV10's value."}, {"quantity": "the same, with the product in its settled form", "eV": {"r²SCAN+rVV10": 1.96, "HSE06-D3(BJ)": 1.93, "optB88-vdW": 1.7, "rev-vdW-DF2": 1.64}, "agreement": "The slab's 4 methods with dispersion agree on the sign, and span 0.32 eV, or 16% of r²SCAN+rVV10's value."}, {"quantity": "desorption energy of the by-product, which includes the surface's relaxation afterwards, with no barrier searched for", "eV": {"r²SCAN+rVV10": 1.82, "HSE06-D3(BJ)": 1.87, "optB88-vdW": 1.62, "rev-vdW-DF2": 1.54}, "agreement": "The slab's 4 methods with dispersion agree on the sign, and span 0.33 eV, or 18% of r²SCAN+rVV10's value."}], "notes": ["HSE06-D3(BJ)'s values are less sure, since the program warned of the surface after the step (dispersion reference change).", "rev-vdW-DF2's values are less sure, since the program warned of saddle 1 (lower energy magnetic state)."], "states": [{"state": "saddle 1", "is": "a saddle", "energy_eV": 0.51, "lengths_Å": {"H138–C121": 3.17, "Ru120–H137": 2.5, "H137–H138": 0.77, "Ru120–C121": 2.14, "Ru120–C122": 2.09, "Ru120–C125": 2.09, "Ru120–C126": 2.12, "Ru120–C127": 2.13}, "angles_deg": {"H137–H138–C121": 156, "Ru120–C121–H138": 40, "H138–H137–Ru120": 49, "C121–Ru120–H137": 114, "C122–Ru120–H137": 154, "C125–Ru120–H137": 143, "C126–Ru120–H137": 105, "C127–Ru120–H137": 91}, "imaginary_wavenumber_per_cm": 252, "bonded_neighbours_Å": {"Ru120": "O105 2.05, O110 2.20, C125 2.09, C122 2.09, C126 2.12, C127 2.13, C121 2.14", "C121": "H128 1.08, C127 1.42, C122 1.44, Ru120 2.14", "C122": "C121 1.44, C125 1.45, C123 1.49, Ru120 2.09", "C125": "H134 1.08, C126 1.43, C122 1.45, Ru120 2.09", "C126": "H135 1.08, C125 1.43, C127 1.44, Ru120 2.12", "C127": "H136 1.08, C121 1.42, C126 1.44, Ru120 2.13", "H137": "H138 0.77", "H138": "H137 0.77"}, "bader_charges_e": {"Ru120": 0.88, "C121": -0.12, "C122": -0.08, "C125": -0.1, "C126": -0.1, "C127": -0.1, "H137": -0.04, "H138": 0.0}, "moments_muB": {"cell": 0.0, "Co87": -2.56, "Co81": 2.55, "Co93": 2.55, "Co94": -2.55}, "gap_eV": {"r²SCAN+rVV10": 0.93, "HSE06-D3(BJ)": 2.54}, "dipole_e_Å": -0.42, "other_bonds_since_the_reactants": "Co81–O110 formed, and Co85–O110 parted"}, {"state": "the path's end", "is": "a minimum", "energy_eV": 0.47, "lengths_Å": {"H138–C121": 1.11, "Ru120–H137": 1.7, "H137–H138": 3.19, "Ru120–C121": 2.41, "Ru120–C122": 2.18, "Ru120–C125": 2.18, "Ru120–C126": 2.12, "Ru120–C127": 2.08}, "bonded_neighbours_Å": {"Ru120": "H137 1.70, O105 2.00, O110 2.20, C127 2.08, C126 2.12, C125 2.18, C122 2.18, C121 2.41", "C121": "H128 1.10, H138 1.11, C127 1.52, C122 1.52, Ru120 2.41", "C122": "C125 1.40, C123 1.49, C121 1.52, Ru120 2.18", "C125": "H134 1.08, C122 1.40, C126 1.44, Ru120 2.18", "C126": "H135 1.08, C127 1.42, C125 1.44, Ru120 2.12", "C127": "H136 1.08, C126 1.42, C121 1.52, Ru120 2.08", "H137": "Ru120 1.70, Co85 1.71", "H138": "C121 1.11"}, "bader_charges_e": {"Ru120": 0.99, "C121": -0.01, "C122": -0.12, "C125": -0.09, "C126": -0.09, "C127": -0.1, "H137": -0.34, "H138": 0.0}, "moments_muB": {"cell": 0.0, "Co93": 2.56, "Co96": -2.55, "Co94": -2.55, "Co95": 2.55}, "gap_eV": {"r²SCAN+rVV10": 0.88, "HSE06-D3(BJ)": 2.43}, "dipole_e_Å": -0.23, "other_bonds_since_the_reactants": "Co85–H137 formed, and Co85–O105 and Co85–O110 parted"}, {"state": "the surface after the step", "is": "a minimum", "lengths_Å": {"Ru120–H137": 1.63}, "bonded_neighbours_Å": {"Ru120": "H137 1.63, O105 1.94, O110 2.06, Co85 2.49", "H137": "Ru120 1.63"}, "bader_charges_e": {"Ru120": 0.7, "H137": -0.23}, "moments_muB": {"cell": -2.0, "Co84": -2.59, "Co87": -2.56, "Co94": -2.56, "Co95": 2.56}, "gap_eV": {"r²SCAN+rVV10": 0.77, "HSE06-D3(BJ)": 2.03}, "band_edges_from_the_vacuum_eV": {"r²SCAN+rVV10": {"highest_filled": -4.28, "lowest_empty": -3.52}, "HSE06-D3(BJ)": {"highest_filled": -4.98, "lowest_empty": -2.95}}, "dipole_e_Å": -0.86, "other_bonds_since_the_reactants": "Co85–Ru120 formed, and Co85–O105 and Co85–O110 parted"}, {"state": "the settled product", "bonded_neighbours_Å": {"Ru120": "H137 1.65, O105 1.80, O110 2.09, Co81 2.57", "H137": "Ru120 1.65, Co85 1.75"}, "bader_charges_e": {"Ru120": 0.73, "H137": -0.23}, "moments_muB": {"cell": -2.0, "Co94": -2.56, "Co96": -2.56, "Co87": -2.56, "Co93": 2.56}, "gap_eV": {"r²SCAN+rVV10": 0.95, "HSE06-D3(BJ)": 2.36}, "dipole_e_Å": -0.84}], "notes_on_the_results": {"doubts": ["Its rate has the by-product leave before the product takes its settled form. If the two go together, the reaction may last more readily than its rate says, by up to 3.2 decades in r²SCAN+rVV10 at 250 °C.", "The path's start lies 0.46 eV above the adsorbed complex. No path up to it was converged, so a higher saddle may lie there.", "Another proposed path, which might be lower, came to nothing in DFT. Its search ran out of time.", "The total spin changes between the path's end and the products apart. The crossing between the spin states wasn't calculated, and may lie higher or slow the step.", "At saddle 2 none of the step's own bonds is clearly forming or breaking: each is either well beyond a bond's length or little changed by the unstable mode, in which H138 moves most. So it's either a very loose saddle or that of another motion on the way, such as a group's turning. Values that rest on it are this path's, and a better path may lie lower."]}}], "rates": {"about": "Rates are by transition-state theory, from each named method's energies on r²SCAN+rVV10's structures, with a value for each temperature. The spread is the range of the methods' logarithms. rev-vdW-DF2 and optB88-vdW are close kin, so their agreement shows little. Gases are ideal, with their translation, rigid rotation, symmetry number and spin. Calculated vibrations are r²SCAN+rVV10's harmonic ones, of the whole molecule and of the surface's light atoms that it engages. A small imaginary one counts as real, and any under 50 cm⁻¹ is raised to that. Every site is taken to cover 0.2 nm², to match the calculated one, to ignore its neighbours and to trap each molecule that strikes it while it's empty. Desorption follows from that by detailed balance. “At once” marks a constant over kT/h, about 10¹³ s⁻¹, where this theory fails and no spread is given. A reaction's rate is how fast an unreacted site is converted for good, if that were its only reaction. A product can fall back until its by-product leaves, or until a further step uses it up, which is assumed to take a second. Only the time that a site spends unreacted is counted, so a rate can exceed that step's. The rate includes the wait for a molecule, so it can't exceed the collisions, and methods that all reach that limit may still differ on the barrier. Tunnelling, other conformers and a weakly bound molecule's free gliding are left out, so the spread isn't the whole error. These are single steps on an ideal face, and not rates of growth.", "celsius": [150, 250, 350, 450], "gas_pressure_Pa": 10, "log10_collisions_with_a_site_per_second": [5.3, 5.2, 5.2, 5.1], "the_whole_molecule": {"vibrations": "calculated", "entropy_of_adsorption_J_per_mol_K_at_250_C_and_1_bar": -79, "desorption": {"log10_rate_constant_per_second": {"r²SCAN+rVV10": [12.7, 12.8, 12.9, 12.9], "rev-vdW-DF2": ["at once", "at once", "at once", "at once"], "optB88-vdW": ["at once", 13.0, 13.0, 13.0], "HSE06-D3(BJ)": [12.4, 12.6, 12.7, 12.7]}}, "log10_share_of_sites_taken_if_it_did_not_react": {"r²SCAN+rVV10": [-7.5, -7.6, -7.7, -7.7], "rev-vdW-DF2": [-8.1, -8.1, -8.1, -8.1], "optB88-vdW": [-7.7, -7.8, -7.8, -7.9], "HSE06-D3(BJ)": [-7.2, -7.4, -7.5, -7.5], "spread": [0.9, 0.7, 0.6, 0.6]}}, "reactions": [{"equation": "Ru(EtCp)* + H₂ → RuH(EtCp)* + H*, with that H on an atom that held the fragment", "note": "By r²SCAN+rVV10 at 150 °C its product mostly falls back, so its rate rests on the assumed further step, and would be higher if that is quicker.", "vibrations": "calculated", "over_its_transition_state_from_the_bound_molecule": {"log10_rate_constant_per_second": {"r²SCAN+rVV10": [3.4, 4.8, 5.7, 6.3], "rev-vdW-DF2": [1.5, 3.2, 4.4, 5.2], "optB88-vdW": [0.7, 2.6, 3.9, 4.8], "HSE06-D3(BJ)": [5.0, 6.8, 7.3]}}, "log10_reverse_rate_constant_per_second": {"r²SCAN+rVV10": [5.1, 6.6, 8.4], "rev-vdW-DF2": [4.8, 6.4, 7.5, 8.2], "optB88-vdW": [4.9, 6.4, 7.5, 8.3], "HSE06-D3(BJ)": [4.8, 6.4, 7.5, 8.3]}, "log10_rate_of_first_reaching_its_product_per_site_per_second": {"r²SCAN+rVV10": [-4.1, -2.9, -2.0, -1.4], "rev-vdW-DF2": [-6.7, -4.9, -3.7, -2.9], "optB88-vdW": [-5.2, -4.0, -3.1], "HSE06-D3(BJ)": [-2.1, -1.3, -0.7, -0.2]}, "log10_rate_per_site_per_second_if_it_were_the_only_reaction": {"r²SCAN+rVV10": [-9.2, -9.5, -9.7, -9.8], "rev-vdW-DF2": [-11.5, -11.3, -11.2, -11.1], "optB88-vdW": [-11.9, -11.6, -11.5, -11.4], "HSE06-D3(BJ)": [-8.1, -8.5]}}, {"equation": "Ru(EtCp)* + H₂ → RuH* + EtCpH", "note": "By r²SCAN+rVV10 at 150 °C its product mostly falls back, so its rate rests on the assumed further step, and would be higher if that is quicker.", "vibrations": "calculated", "over_its_transition_state_from_the_bound_molecule": {"log10_rate_constant_per_second": {"rev-vdW-DF2": [3.8, 5.4, 6.4, 7.2], "optB88-vdW": [3.5, 5.1, 6.2], "HSE06-D3(BJ)": [3.9, 5.5, 6.5, 7.3]}}, "log10_reverse_rate_constant_per_second": {"r²SCAN+rVV10": ["at once", "at once", "at once", "at once"], "rev-vdW-DF2": [12.1, 12.5, 12.8, 13.0], "optB88-vdW": [12.4, 12.7, 13.0, 13.2], "HSE06-D3(BJ)": ["at once", "at once", "at once", "at once"]}, "desorption_of_its_by_product": {"log10_rate_constant_per_second": {"r²SCAN+rVV10": [-1.7, 2.3, 4.9, 6.8], "rev-vdW-DF2": [1.7, 5.0, 7.2, 8.8], "optB88-vdW": [0.7, 4.2, 6.5, 8.2], "HSE06-D3(BJ)": [-2.3, 1.8, 4.5, 6.5], "spread": [4.0, 3.2, 2.7, 2.3]}}, "log10_rate_of_first_reaching_its_product_per_site_per_second": {"r²SCAN+rVV10": [-4.3, -2.9, -1.9, -1.2], "rev-vdW-DF2": [-4.3, -2.7, -1.7, -0.9], "optB88-vdW": [-4.2, -2.7, -1.7, -0.9], "HSE06-D3(BJ)": [-5.4, -3.8, -2.7, -1.9], "spread": [1.2, 1.1, 1.0, 1.0]}, "log10_rate_per_site_per_second_if_it_were_the_only_reaction": {"r²SCAN+rVV10": [-17.3, -13.7, -10.1, -7.6], "rev-vdW-DF2": [-14.6, -10.2, -7.2, -5.1], "optB88-vdW": [-15.9, -11.3, -8.1, -5.8], "HSE06-D3(BJ)": [-18.4, -15.1, -11.3, -8.6], "spread": [3.8, 4.9, 4.1, 3.5]}}]}, "notes_on_the_results": {"doubts": ["D3's coefficients for Ru switch near these structures, by a step of about 0.11 eV for each such atom, so HSE06-D3(BJ)'s values are less sure."]}, "run_times": ["r²SCAN+rVV10 relaxation in our DFT code, with the learned potential PET-MAD, given Zn for Co, choosing the steps, 10 runs (121 to 138 atoms): 408 to 1,217 s each on 16 vCPUs (AMD EPYC, Intel Xeon).", "r²SCAN+rVV10 single point in our DFT code, with a search for lower electronic states, 20 runs (121 to 138 atoms): 176 to 1,355 s each on 16 vCPUs (AMD EPYC, Intel Xeon).", "r²SCAN+rVV10 relaxation of a molecule in our DFT code, with the learned potential PET-MAD choosing the steps, 2 runs (2 to 17 atoms): 13 to 40 s each on 8 vCPUs (AMD EPYC, Intel Xeon).", "r²SCAN+rVV10 single point of a molecule in our DFT code, with a search for lower electronic states, 2 runs (2 to 17 atoms): 18 to 86 s each on 8 vCPUs (AMD EPYC, Intel Xeon).", "search for the step's paths with the learned potential PET-MAD and D3(BJ), 2 runs (138 atoms): 2,353 to 6,490 s each on 16 vCPUs (Intel Xeon).", "first guesses at the step's saddles with the learned potential PET-MAD and D3(BJ), 2 runs (138 atoms): 313 to 433 s each on 16 vCPUs (AMD EPYC, Intel Xeon).", "searches for saddles and their ends with a learned potential, and not DFT, 6 runs (138 atoms): 11 to 342 s each on one shared H100.", "turning groups about their bonds, with no energies, 2 runs: 4 s each on 4 vCPUs (AMD EPYC).", "checks of the proposed structures with the learned potential PET-MAD and D3(BJ), 2 runs (138 atoms): 377 to 567 s each on 8 vCPUs (AMD EPYC).", "r²SCAN+rVV10 search for saddles and their ends in our DFT code, with the learned potential PET-MAD, given Zn for Co, choosing the steps, 6 runs (138 atoms): 1,688 to 54,472 s each on 16 vCPUs (AMD EPYC, Intel Xeon).", "anneals by molecular dynamics, and relaxations with a learned potential, and not DFT, 2 runs (121 to 138 atoms): 14 to 56 s each on one shared H100.", "rev-vdW-DF2 single point of a molecule in our DFT code, with a search for lower electronic states, 2 runs (2 to 17 atoms): 10 to 55 s each on 8 vCPUs (AMD EPYC, Intel Xeon).", "optB88-vdW single point of a molecule in our DFT code, with a search for lower electronic states, 2 runs (2 to 17 atoms): 10 to 61 s each on 8 vCPUs (AMD EPYC, Intel Xeon).", "HSE06-D3(BJ) single point of a molecule in our DFT code, with a search for lower electronic states, 2 runs (2 to 17 atoms): 9 to 96 s each on 8 vCPUs (AMD EPYC, Intel Xeon).", "rev-vdW-DF2 single point in our DFT code, with a search for lower electronic states, 2 runs (121 to 136 atoms): 209 to 259 s each on 16 vCPUs (AMD EPYC, Intel Xeon).", "optB88-vdW single point in our DFT code, with a search for lower electronic states, 2 runs (121 to 136 atoms): 126 to 172 s each on 16 vCPUs (AMD EPYC).", "HSE06-D3(BJ) single point in our DFT code, with a search for lower electronic states, 2 runs (121 to 136 atoms): 1,025 to 1,060 s each on 16 vCPUs (AMD EPYC).", "rev-vdW-DF2 single points on 4 structures in our DFT code, with a search for lower electronic states (138 atoms): 775 s on 16 vCPUs (AMD EPYC).", "optB88-vdW single points on 4 structures in our DFT code, with a search for lower electronic states (138 atoms): 681 s on 16 vCPUs (AMD EPYC).", "HSE06-D3(BJ) single points on 4 structures in our DFT code, with a search for lower electronic states (138 atoms): 5,458 s on 16 vCPUs (AMD EPYC).", "rev-vdW-DF2 single points on 6 structures in our DFT code, with a search for lower electronic states (138 atoms): 2,103 s on 16 vCPUs (Intel Xeon).", "optB88-vdW single points on 6 structures in our DFT code, with a search for lower electronic states (138 atoms): 827 s on 16 vCPUs (AMD EPYC).", "HSE06-D3(BJ) single points on 6 structures in our DFT code, with a search for lower electronic states (138 atoms): 7,072 s on 16 vCPUs (AMD EPYC).", "r²SCAN+rVV10 force constants by finite differences in our DFT code, 13 runs (121 to 138 atoms): 551 to 3,818 s each on 16 vCPUs (AMD EPYC, Intel Xeon).", "r²SCAN+rVV10 force constants by finite differences in our DFT code, 2 runs (2 to 17 atoms): 25 to 596 s each on 8 vCPUs (AMD EPYC)."]}